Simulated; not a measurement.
{"series": "Binding of F⁻, to give M(III) with 3 × fluoride, at a net charge of 0", "what_changes": "the element M", "about": "These values are gathered from the members' own records, and the series may have further members that aren't given here. A pair of members is compared in the methods that have both. The methods disagree on it if two put it in opposite orders, each by more than any stated margin, and it's otherwise too close to tell if one is within that margin. Signs are counted likewise. A percentage is null where the mean size is within the margin. Agreement between methods doesn't show that they're right.", "quantities": [{"quantity": "log₁₀ K of binding, with 12 outer waters", "methods_and_checks": ["Single points in def2-TZVPD and SMD water, with any CCSD(T) in a local approximation (DLPNO) and near its basis limit, on B3LYP-D4's structures and vibrations of the lowest forms that a learned potential proposed, at 25 °C. Any CCSD(T) has ωB97M-V's outer waters. All methods share their arrangements, which scatter by about 6 kJ/mol a solute, so small differences between members may be chance. Against 553 binding constants that were measured, or follow from measured constants, ωB97M-V's values with 12 outer waters were 2.5 powers of ten off on average (50% of their mean size), with a mean error of +1.8. The other methods' average misses were: PBE0-D3(BJ) 3.3, r²SCAN-D4 2.9, CCSD(T) 2.5 (on 131). Between like-charged cases that differ only in the ion or the ligand, the 2741 changes were off by 67% of their measured mean size, and 92% of the 1754 of a power of ten or more had the right sign. Within one oxidation state, the 2708 changes were off by 67% of their measured mean size, and 92% of the 1736 of a power of ten or more had the right sign. The check of ωB97M-V, whose marks were 2 powers of ten, 50% and 85%, was missed."], "members": [{"member": "Al", "note": "[AlF₂(H₂O)₄]⁺ + F⁻ ⇌ [AlF₃(H₂O)₃] + H₂O.", "ωB97M-V": 4.6, "PBE0-D3(BJ)": 3.9, "r²SCAN-D4": 3.8, "CCSD(T)": 6.1}, {"member": "Sc", "note": "[ScF₂(H₂O)₄]⁺ + F⁻ ⇌ [ScF₃(H₂O)₃] + H₂O.", "ωB97M-V": 1.4, "PBE0-D3(BJ)": 0.7, "r²SCAN-D4": 1.2, "CCSD(T)": 2.8}, {"member": "Ti", "note": "[TiF₂(H₂O)₄]⁺ + F⁻ ⇌ [TiF₃(H₂O)₃] + H₂O.", "ωB97M-V": 1.2, "PBE0-D3(BJ)": 0.7, "r²SCAN-D4": 0.9}, {"member": "V", "note": "[VF₂(H₂O)₄]⁺ + F⁻ ⇌ [VF₃(H₂O)₃] + H₂O.", "ωB97M-V": 0.9, "PBE0-D3(BJ)": 0.1, "r²SCAN-D4": 0.1}, {"member": "Cr", "note": "[CrF₂(H₂O)₄]⁺ + F⁻ ⇌ [CrF₃(H₂O)₃] + H₂O. Its record lists a doubt.", "ωB97M-V": 3.6, "PBE0-D3(BJ)": 2.4, "r²SCAN-D4": 2.9}, {"member": "Mn", "note": "[MnF₂(H₂O)₄]⁺ + F⁻ ⇌ [MnF₃(H₂O)₃] + H₂O.", "ωB97M-V": 2.3, "PBE0-D3(BJ)": 2.4, "r²SCAN-D4": 1.7}, {"member": "Fe", "note": "[FeF₂(H₂O)₄]⁺ + F⁻ ⇌ [FeF₃(H₂O)₃] + H₂O.", "ωB97M-V": 2.5, "PBE0-D3(BJ)": 2.4, "r²SCAN-D4": 2.4}, {"member": "Co", "note": "[CoF₂(H₂O)₄]⁺ + F⁻ ⇌ [CoF₃(H₂O)₃] + H₂O.", "ωB97M-V": 2.3, "PBE0-D3(BJ)": 1.6, "r²SCAN-D4": 2.0, "CCSD(T)": 3.6}, {"member": "Ga", "note": "[GaF₂(H₂O)₄]⁺ + F⁻ ⇌ [GaF₃(H₂O)₃] + H₂O.", "ωB97M-V": 3.6, "PBE0-D3(BJ)": 2.5, "r²SCAN-D4": 3.1, "CCSD(T)": 5.1}, {"member": "Y", "note": "[YF₂(H₂O)₆]⁺ + F⁻ ⇌ [YF₃(H₂O)₄] + 2 H₂O.", "ωB97M-V": 1.3, "PBE0-D3(BJ)": 3.9, "r²SCAN-D4": 2.1, "CCSD(T)": 3.3}, {"member": "Mo", "note": "[MoF₂(H₂O)₄]⁺ + F⁻ ⇌ [MoF₃(H₂O)₃] + H₂O.", "ωB97M-V": 3.5, "PBE0-D3(BJ)": 3.3, "r²SCAN-D4": 3.9}, {"member": "Ru", "note": "[RuF₂(H₂O)₄]⁺ + F⁻ ⇌ [RuF₃(H₂O)₃] + H₂O.", "ωB97M-V": -0.6, "PBE0-D3(BJ)": -1.8, "r²SCAN-D4": -1.2}, {"member": "In", "note": "[InF₂(H₂O)₄]⁺ + F⁻ ⇌ [InF₃(H₂O)₃] + H₂O. Its record lists a doubt.", "ωB97M-V": 2.7, "PBE0-D3(BJ)": 1.3, "r²SCAN-D4": 2.2}, {"member": "La", "note": "[LaF₂(H₂O)₆]⁺ + F⁻ ⇌ [LaF₃(H₂O)₅] + H₂O.", "ωB97M-V": 2.5, "PBE0-D3(BJ)": 1.6, "r²SCAN-D4": 2.4}, {"member": "Ce", "note": "[CeF₂(H₂O)₆]⁺ + F⁻ ⇌ [CeF₃(H₂O)₄] + 2 H₂O.", "ωB97M-V": -2.2, "PBE0-D3(BJ)": 0.9, "r²SCAN-D4": -1.0}, {"member": "Bi", "note": "[BiF₂(H₂O)₅]⁺ + F⁻ ⇌ [BiF₃(H₂O)₄] + H₂O.", "ωB97M-V": 3.0, "PBE0-D3(BJ)": 1.9, "r²SCAN-D4": 2.3}], "agreement": {"margin": 0.5, "all methods": {"on_each_member's_sign": {"agree": 14, "disagree": 1, "too_close_to_tell": 1}, "on_each_pair's_order": {"agree": 72, "disagree": 12, "too_close_to_tell": 36}}, "PBE0-D3(BJ) against ωB97M-V": {"on_each_member's_sign": {"agree": 14, "disagree": 1, "too_close_to_tell": 1}, "on_each_pair's_order": {"agree": 75, "disagree": 11, "too_close_to_tell": 34}, "mean_difference": -0.3, "mean_absolute_difference_as_percent_of_the_mean_size": 42.9, "mean_absolute_difference_in_changes_between_members_as_percent_of_their_mean_size": 65.8}, "r²SCAN-D4 against ωB97M-V": {"on_each_member's_sign": {"agree": 15, "disagree": 0, "too_close_to_tell": 1}, "on_each_pair's_order": {"agree": 85, "disagree": 0, "too_close_to_tell": 35}, "mean_difference": -0.237, "mean_absolute_difference_as_percent_of_the_mean_size": 22.5, "mean_absolute_difference_in_changes_between_members_as_percent_of_their_mean_size": 33.0}, "CCSD(T) against ωB97M-V": {"on_each_member's_sign": {"agree": 5, "disagree": 0}, "on_each_pair's_order": {"agree": 8, "disagree": 0, "too_close_to_tell": 2}, "mean_difference": 1.54, "mean_absolute_difference_as_percent_of_the_mean_size": 58.3, "mean_absolute_difference_in_changes_between_members_as_percent_of_their_mean_size": 17.0}}}, {"quantity": "log₁₀ K of binding, with no outer waters", "methods_and_checks": ["Single points in def2-TZVPD and SMD water, with any CCSD(T) in a local approximation (DLPNO) and near its basis limit, on B3LYP-D4's structures and vibrations of the lowest forms that a learned potential proposed, at 25 °C. Each species' form was chosen by ωB97M-V, allowing for outer waters, and so needn't be its lowest without them, or in another method. Against 553 binding constants that were measured, or follow from measured constants, ωB97M-V's values with no outer waters were 9.3 powers of ten off on average (185% of their mean size), with a mean error of +9.3. The other methods' average misses were: PBE0-D3(BJ) 10.0, r²SCAN-D4 10.1, LC-ωPBE-D3(BJ) 10.4, CCSD(T) 9.1 (on 188). Between like-charged cases that differ only in the ion or the ligand, the 2741 changes were off by 121% of their measured mean size, and 93% of the 1754 of a power of ten or more had the right sign. Within one oxidation state, the 2708 changes were off by 120% of their measured mean size, and 93% of the 1736 of a power of ten or more had the right sign. The check of ωB97M-V, whose marks were 2 powers of ten, 50% and 85%, was missed."], "members": [{"member": "Al", "note": "[AlF₂(H₂O)₄]⁺ + F⁻ ⇌ [AlF₃(H₂O)₃] + H₂O.", "ωB97M-V": 19.4, "PBE0-D3(BJ)": 19.3, "r²SCAN-D4": 20.2, "LC-ωPBE-D3(BJ)": 18.5, "CCSD(T)": 20.9}, {"member": "Sc", "note": "[ScF₂(H₂O)₄]⁺ + F⁻ ⇌ [ScF₃(H₂O)₃] + H₂O.", "ωB97M-V": 18.9, "PBE0-D3(BJ)": 19.0, "r²SCAN-D4": 20.3, "LC-ωPBE-D3(BJ)": 18.2, "CCSD(T)": 20.3}, {"member": "Ti", "note": "[TiF₂(H₂O)₄]⁺ + F⁻ ⇌ [TiF₃(H₂O)₃] + H₂O.", "ωB97M-V": 16.6, "PBE0-D3(BJ)": 16.5, "r²SCAN-D4": 17.7, "LC-ωPBE-D3(BJ)": 15.8}, {"member": "V", "note": "[VF₂(H₂O)₄]⁺ + F⁻ ⇌ [VF₃(H₂O)₃] + H₂O.", "ωB97M-V": 19.0, "PBE0-D3(BJ)": 18.9, "r²SCAN-D4": 20.2, "LC-ωPBE-D3(BJ)": 18.1}, {"member": "Cr", "note": "[CrF₂(H₂O)₄]⁺ + F⁻ ⇌ [CrF₃(H₂O)₃] + H₂O. Its record lists a doubt.", "ωB97M-V": 17.2, "PBE0-D3(BJ)": 17.1, "r²SCAN-D4": 18.4, "LC-ωPBE-D3(BJ)": 16.4}, {"member": "Mn", "note": "[MnF₂(H₂O)₄]⁺ + F⁻ ⇌ [MnF₃(H₂O)₃] + H₂O.", "ωB97M-V": 17.9, "PBE0-D3(BJ)": 18.1, "r²SCAN-D4": 19.1, "LC-ωPBE-D3(BJ)": 17.5}, {"member": "Fe", "note": "[FeF₂(H₂O)₄]⁺ + F⁻ ⇌ [FeF₃(H₂O)₃] + H₂O.", "ωB97M-V": 18.1, "PBE0-D3(BJ)": 18.1, "r²SCAN-D4": 19.3, "LC-ωPBE-D3(BJ)": 17.4}, {"member": "Co", "note": "[CoF₂(H₂O)₄]⁺ + F⁻ ⇌ [CoF₃(H₂O)₃] + H₂O.", "ωB97M-V": 15.8, "PBE0-D3(BJ)": 15.6, "r²SCAN-D4": 16.9, "LC-ωPBE-D3(BJ)": 14.9, "CCSD(T)": 17.1}, {"member": "Ga", "note": "[GaF₂(H₂O)₄]⁺ + F⁻ ⇌ [GaF₃(H₂O)₃] + H₂O.", "ωB97M-V": 17.5, "PBE0-D3(BJ)": 17.4, "r²SCAN-D4": 18.3, "LC-ωPBE-D3(BJ)": 16.7, "CCSD(T)": 19.0}, {"member": "Y", "note": "[YF₂(H₂O)₆]⁺ + F⁻ ⇌ [YF₃(H₂O)₄] + 2 H₂O.", "ωB97M-V": 14.8, "PBE0-D3(BJ)": 15.8, "r²SCAN-D4": 15.7, "LC-ωPBE-D3(BJ)": 15.2, "CCSD(T)": 16.8}, {"member": "Mo", "note": "[MoF₂(H₂O)₄]⁺ + F⁻ ⇌ [MoF₃(H₂O)₃] + H₂O.", "ωB97M-V": 15.5, "PBE0-D3(BJ)": 15.5, "r²SCAN-D4": 16.8, "LC-ωPBE-D3(BJ)": 14.7}, {"member": "Ru", "note": "[RuF₂(H₂O)₄]⁺ + F⁻ ⇌ [RuF₃(H₂O)₃] + H₂O.", "ωB97M-V": 14.6, "PBE0-D3(BJ)": 14.3, "r²SCAN-D4": 15.6, "LC-ωPBE-D3(BJ)": 13.8}, {"member": "In", "note": "[InF₂(H₂O)₄]⁺ + F⁻ ⇌ [InF₃(H₂O)₄]. Its record lists a doubt.", "ωB97M-V": 13.4, "PBE0-D3(BJ)": 12.3, "r²SCAN-D4": 15.0, "LC-ωPBE-D3(BJ)": 11.3, "CCSD(T)": 14.2}, {"member": "La", "note": "[LaF₂(H₂O)₆]⁺ + F⁻ ⇌ [LaF₃(H₂O)₅] + H₂O.", "ωB97M-V": 9.3, "PBE0-D3(BJ)": 9.9, "r²SCAN-D4": 11.3, "LC-ωPBE-D3(BJ)": 8.6}, {"member": "Ce", "note": "[CeF₂(H₂O)₆]⁺ + F⁻ ⇌ [CeF₃(H₂O)₄] + 2 H₂O.", "ωB97M-V": 12.6, "PBE0-D3(BJ)": 13.8, "r²SCAN-D4": 14.2, "LC-ωPBE-D3(BJ)": 13.0}, {"member": "Bi", "note": "[BiF₂(H₂O)₅]⁺ + F⁻ ⇌ [BiF₃(H₂O)₂] + 3 H₂O.", "ωB97M-V": 20.0, "PBE0-D3(BJ)": 20.1, "r²SCAN-D4": 20.3, "LC-ωPBE-D3(BJ)": 20.6, "CCSD(T)": 22.2}], "agreement": {"margin": 0.5, "all methods": {"on_each_member's_sign": {"agree": 16, "disagree": 0}, "on_each_pair's_order": {"agree": 105, "disagree": 1, "too_close_to_tell": 14}}, "PBE0-D3(BJ) against ωB97M-V": {"on_each_member's_sign": {"agree": 16, "disagree": 0}, "on_each_pair's_order": {"agree": 108, "disagree": 1, "too_close_to_tell": 11}, "mean_difference": 0.0688, "mean_absolute_difference_as_percent_of_the_mean_size": 2.0, "mean_absolute_difference_in_changes_between_members_as_percent_of_their_mean_size": 16.8}, "r²SCAN-D4 against ωB97M-V": {"on_each_member's_sign": {"agree": 16, "disagree": 0}, "on_each_pair's_order": {"agree": 109, "disagree": 0, "too_close_to_tell": 11}, "mean_difference": 1.17, "mean_absolute_difference_as_percent_of_the_mean_size": 7.2, "mean_absolute_difference_in_changes_between_members_as_percent_of_their_mean_size": 13.4}, "LC-ωPBE-D3(BJ) against ωB97M-V": {"on_each_member's_sign": {"agree": 16, "disagree": 0}, "on_each_pair's_order": {"agree": 109, "disagree": 1, "too_close_to_tell": 10}, "mean_difference": -0.619, "mean_absolute_difference_as_percent_of_the_mean_size": 4.9, "mean_absolute_difference_in_changes_between_members_as_percent_of_their_mean_size": 19.9}, "CCSD(T) against ωB97M-V": {"on_each_member's_sign": {"agree": 7, "disagree": 0}, "on_each_pair's_order": {"agree": 19, "disagree": 0, "too_close_to_tell": 2}, "mean_difference": 1.53, "mean_absolute_difference_as_percent_of_the_mean_size": 8.9, "mean_absolute_difference_in_changes_between_members_as_percent_of_their_mean_size": 17.8}}}, {"quantity": "the product's shortest bond from the centre to that ligand, in Å", "methods_and_checks": ["B3LYP-D4 in C-PCM water, with no outer waters. Each species' form was chosen by ωB97M-V, allowing for outer waters, and so needn't be its lowest without them, or in another method."], "members": [{"member": "Al", "note": "In [AlF₃(H₂O)₃].", "B3LYP-D4": 1.754}, {"member": "Sc", "note": "In [ScF₃(H₂O)₃].", "B3LYP-D4": 1.937}, {"member": "Ti", "note": "In [TiF₃(H₂O)₃].", "B3LYP-D4": 1.878}, {"member": "V", "note": "In [VF₃(H₂O)₃].", "B3LYP-D4": 1.851}, {"member": "Cr", "note": "In [CrF₃(H₂O)₃].", "B3LYP-D4": 1.861}, {"member": "Mn", "note": "In [MnF₃(H₂O)₃].", "B3LYP-D4": 1.825}, {"member": "Fe", "note": "In [FeF₃(H₂O)₃].", "B3LYP-D4": 1.87}, {"member": "Co", "note": "In [CoF₃(H₂O)₃].", "B3LYP-D4": 1.824}, {"member": "Ga", "note": "In [GaF₃(H₂O)₃].", "B3LYP-D4": 1.855}, {"member": "Y", "note": "In [YF₃(H₂O)₄].", "B3LYP-D4": 2.129}, {"member": "Mo", "note": "In [MoF₃(H₂O)₃].", "B3LYP-D4": 2.005}, {"member": "Ru", "note": "In [RuF₃(H₂O)₃].", "B3LYP-D4": 1.952}, {"member": "In", "note": "In [InF₃(H₂O)₄].", "B3LYP-D4": 2.045}, {"member": "La", "note": "In [LaF₃(H₂O)₅].", "B3LYP-D4": 2.308}, {"member": "Ce", "note": "In [CeF₃(H₂O)₄].", "B3LYP-D4": 2.227}, {"member": "Bi", "note": "In [BiF₃(H₂O)₂].", "B3LYP-D4": 2.105}]}]}